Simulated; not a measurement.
{"formula": "La2Pt4GaAl", "space_group": "P-3m1", "property": "orbital make-up of the electronic states", "method": {"name": "r²SCAN, with Löwdin's projections of the states", "program": "our DFT code", "known_error": "In our tests on 61 crystals, our DFT code and VASP agreed within 0.05 eV on a centre and 1 point on a share nine times in ten, but another choice of orbitals often changes a share by 10 to 60% of itself, and typically moves a centre by 0.1 eV, or by 0.3 for an early metal's d and 0.7 for a metal's p."}, "notes": ["Our DFT code projects the states on free atoms' orbitals, made orthogonal by Löwdin's method, and our own script averages over energy, so counts and shares are approximate.", "A shell's centre is the mean energy of the middle 80% of its filled states, over all its element's atoms, and its marks are the means around their 10% and 90% points. Its count includes its share of the bonds, so a formally empty shell has one too.", "Energies are from the Fermi level, and states are counted down to −12 eV, or −17 for La 5d, Ga 4s, Ga 4p and Al 3p. A shell may have gaps between its marks, so its centre is a mean and needn't be a level. Weight in a distant band can pull a mark far out, and the centre too.", "Densities of states are of both spins, and are converged to about 5%, except beside narrow peaks and in dips. Those at the Fermi level are averaged over about 0.1 eV, so beside a steep edge they take in its tail.", "The rest of the states lies in shells that aren't named, such as most elements' outer s, or in no orbital, as between the atoms. Most metals' empty p shells aren't projected on, so their neighbours' counts and shares take in part of that weight.", "The d shell of La is wide enough to take in part of the neighbours' states, so its weight in the filled states and at the Fermi level can be too high.", "The f shell of La is empty in the free atom, so its count is mixed in from other states, and its weight in the filled states and at the Fermi level depends much on the projection.", "These states are calculated without spin–orbit coupling, which would split Pt 5d."], "values": {"filled_shells": {"La 5d": {"electrons_per_atom": 2.0, "centre_eV": -2.95, "lower_mark_eV": -6.4, "upper_mark_eV": -0.5}, "La 4f": {"electrons_per_atom": 0.2, "centre_eV": -2.4, "lower_mark_eV": -4.9, "upper_mark_eV": -0.4}, "Pt 5d": {"electrons_per_atom": 9.0, "centre_eV": -3.52, "lower_mark_eV": -5.3, "upper_mark_eV": -2.0}, "Ga 4s": {"electrons_per_atom": 1.2, "centre_eV": -7.28, "lower_mark_eV": -9.0, "upper_mark_eV": -1.9}, "Ga 4p": {"electrons_per_atom": 2.1, "centre_eV": -3.67, "lower_mark_eV": -6.2, "upper_mark_eV": -0.6}, "Al 3p": {"electrons_per_atom": 2.1, "centre_eV": -3.61, "lower_mark_eV": -6.3, "upper_mark_eV": -0.6}}, "states_at_the_fermi_level_per_eV_per_atom": 0.44, "mean_states_per_eV_per_atom_in_ranges_from_the_fermi_level": {"−1.5 to 0 eV": 0.38, "−0.3 to 0 eV": 0.35, "0 to 0.3 eV": 0.54, "0 to 1.5 eV": 0.59}, "shares_at_the_fermi_level_percent": {"La 5d": 28, "Pt 5d": 17, "Al 3p": 15, "Ga 4p": 14, "La 4f": 4, "Ga 4s": 2, "the rest": 19}, "states_at_the_fermi_level_per_eV_per_atom_of_its_element": {"La 5d": 0.49, "La 4f": 0.078, "Pt 5d": 0.15, "Ga 4s": 0.055, "Ga 4p": 0.51, "Al 3p": 0.54}}, "structure": {"cell": {"a": 4.377, "c": 10.027}, "sites": [["La", "2d", "1/3", "2/3", 0.2484], ["Pt", "2d", "1/3", "2/3", 0.565], ["Pt", "2d", "1/3", "2/3", 0.9338], ["Ga", "1a", 0, 0, 0], ["Al", "1b", 0, 0, 0.5]], "relaxed_in": "r²SCAN", "starting_structure": "a calculated one from the Open Quantum Materials Database"}, "ground_state": {"method": "r²SCAN", "program": "our DFT code", "energy_above_hull_meV_per_atom": 41, "magnetic_order": "none"}, "notes_on_the_results": {"notes": ["Within 1.5 eV of the Fermi level the density of states, per eV and atom and averaged over about 0.1 eV, is highest (0.66) at +0.50 eV. Within 1.5 eV of the Fermi level it is lowest (0.32) at −0.35 eV."]}, "run_times": {"this_property": ["Our DFT code, r²SCAN single point with density of states (8 atoms, 324 k-points, 2,023-point k-mesh for the density of states): 15 s on 16 vCPUs (AMD EPYC)."]}}